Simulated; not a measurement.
{"formula": "BaSbS2F", "space_group": "P-1", "property": "Mössbauer parameters", "of": {"nucleus": "121Sb"}, "method": {"name": "r²SCAN+rVV10", "program": "dft", "known_error": "In our tests its isomer shifts missed 16 measured ones by 0.5 mm/s on average, and its quadrupole couplings missed 83 measured ones of various elements, three of them Sb's, by 10% in the median."}, "notes": ["The parameters are for atoms at rest. Velocities are for the γ ray of 37.13 keV. The coupling is eQVzz, for the ground level's tabulated quadrupole moment Q of −543 mb (Stone, IAEA, INDC(NDS)-0833, 2021). A site's number counts its element's sites in the structure's order.", "The isomer shift is against InSb, from the density at the nucleus by a straight line that is fitted to the measured shifts of 16 sites. In our tests that line put InSb itself at +0.47 mm/s, and not at zero. How well it ranks similar crystals hasn't been tested.", "Spin–orbit coupling is left out, which can move the gradients at and beside Sb. In our tests it moved some heavy elements' by next to nothing, and Bi's in Bi₂Se₃ by over half.", "The remaining notes are on the crystal's structure and ground state.", "The gap in r²SCAN+rVV10 is typically 20 to 30% too narrow, by our tests."], "values": {"sites": {"Sb1": {"isomer_shift_mm_per_s": -3.72, "quadrupole_coupling_mm_per_s": 13.24, "Vzz_1e21_V_per_m2": -30.2, "asymmetry": 0.37, "Vzz_axis": "at 38° to its shortest bond (to S)"}, "Sb2": {"isomer_shift_mm_per_s": -3.88, "quadrupole_coupling_mm_per_s": 13.32, "Vzz_1e21_V_per_m2": -30.4, "asymmetry": 0.39, "Vzz_axis": "at 36° to its shortest bond (to S)"}}, "mean_isomer_shift_mm_per_s": -3.8}, "structure": {"cell": {"a": 6.045, "b": 6.194, "c": 13.457, "alpha": 85.16, "beta": 85.74, "gamma": 89.75}, "sites": [["Ba", "2i", 0.2292, 0.4756, 0.114], ["Ba", "2i", 0.2707, 0.0167, 0.8872], ["Sb", "2i", 0.2359, 0.9694, 0.373], ["Sb", "2i", 0.2686, 0.6163, 0.6259], ["S", "2i", 0.1485, 0.361, 0.3804], ["S", "2i", 0.2156, 0.9569, 0.1981], ["S", "2i", 0.2841, 0.5282, 0.8001], ["S", "2i", 0.3454, 1.012, 0.628], ["F", "2i", -0.0001, 0.7504, 0.0013], ["F", "2i", 0.4999, 0.2532, 0.9983]], "relaxed_in": "r²SCAN+rVV10", "starting_structure": "a guess, made by putting other elements into another crystal's structure, and relaxing or resizing it with learned potentials"}, "ground_state": {"method": "r²SCAN+rVV10", "program": "dft", "energy_above_hull_meV_per_atom": 0, "magnetic_order": "none"}, "notes_on_the_results": {"notes": ["By Löwdin's projections, Sb1's valence shell holds 1.77 s and 2.47 p electrons, of which the p orbital along the axis of Vzz holds 1.02 electrons, and the two across it 0.73 each on average; Sb2's valence shell holds 1.78 s and 2.46 p electrons, of which the p orbital along the axis of Vzz holds 1.01 electrons, and the two across it 0.73 each on average. These counts move charge from anions to cations, so they compare only between sites with like neighbours, and to about 0.03 electron. In our tests such counts followed large changes of a gradient, but not always those of about 10%. In a few test crystals an s electron was worth about −19 mm/s of shift, and a p electron +1."]}, "run_times": {"this_property": ["r²SCAN+rVV10 single point with electric field gradients (20 atoms, 96 k-points): 25 s on 16 vCPUs (AMD EPYC).", "r²SCAN+rVV10 single point (20 atoms, 96 k-points): 25 s on 16 vCPUs (AMD EPYC).", "Together these used 13 vCPU-minutes."]}}